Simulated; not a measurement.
{"formula": "HfO2", "space_group": "Pnma", "property": "point defect", "of": {"defect": "C on O's site", "site": ["O", "4c", 0.4775, 0.25, 0.8404]}, "method": {"name": "HSE06 supercell at one k-point, with the atoms held where r²SCAN left them after a search in PBEsol, and corrected for its size", "program": "VASP 6.6.1, with our DFT code for the band gap and the permittivities, and pydefect 0.10.1 for the correction"}, "notes": ["The remaining notes are on the crystal's structure and ground state.", "The gap in r²SCAN is typically 20 to 30% too narrow, by our tests."], "caution": "Some of these results are doubtful; see the notes after them.", "structure": {"cell": {"a": 5.541, "b": 3.317, "c": 6.468}, "sites": [["Hf", "4c", 0.2479, 0.25, 0.109], ["O", "4c", 0.3602, 0.25, 0.4244], ["O", "4c", 0.4775, 0.25, 0.8404]], "relaxed_in": "r²SCAN", "starting_structure": "a calculated one from the Materials Project"}, "values": {"host_band_gap_eV": 4.98, "stable_charges": [4, 2, 0, -1, -2], "further_charges_may_be_stable": true, "transition_levels": [{"charges": "+4/+2", "above_valence_band_eV": 2.04, "below_conduction_band_eV": 2.94}, {"charges": "+2/0", "above_valence_band_eV": 2.99, "below_conduction_band_eV": 1.99}, {"charges": "0/-1", "above_valence_band_eV": 3.03, "below_conduction_band_eV": 1.95}, {"charges": "-1/-2", "above_valence_band_eV": 3.16, "below_conduction_band_eV": 1.82}]}, "ground_state": {"method": "r²SCAN", "program": "our DFT code", "energy_above_hull_meV_per_atom": 116, "magnetic_order": "none"}, "notes_on_the_results": {"notes": ["Charges from +4 to −2 were calculated, in a supercell of 96 atoms whose images lie 10.8 Å apart. There, at one mean-value k-point, away from Γ, VASP relaxed 23 defect structures with PBEsol, and then, with r²SCAN, the best at each charge that the defect held. A relaxation stops, often at its first step in the second functional, once it is predicted to gain under 4 meV more in the first or 8 meV in the second, and that gain is counted. One that runs out of steps may have up to 50 meV left. The size correction (after Kumagai and Oba) uses a static permittivity of 25 to 27 by axis. Of two sites it is on the one that is lowest at a charge of −2, by 0.95 eV in PBEsol. Its other charges were started only there, and on another site its levels may differ.", "VASP then ran HSE06 on seven of the defect's structures and on the perfect cell, with the atoms held. Those are the states that were stable in r²SCAN or might become so, and the hybrid hasn't tested any other charge. The valence-band top is the perfect cell's highest level, moved by r²SCAN's step from its k-point to the true top, and the gap of 5.0 eV is HSE06's by our DFT code. These values leave out spin–orbit coupling, which narrows the ground state's gap by 0.05 eV.", "As the Fermi level rises through the gap, the defect's charge goes from +4 to +2, then 0, then −1, then −2. (+4/+2) lies 2.04 eV above the valence-band top and 2.94 eV below the conduction-band bottom. It takes more than one electron at once (negative U), and there the charge +3 lies 0.31 eV higher. (+2/0) lies 2.99 eV above the valence-band top and 1.99 eV below the conduction-band bottom. It takes more than one electron at once (negative U), and there the charge +1 lies 0.24 eV higher. (0/−1) lies 3.03 eV above the valence-band top and 1.95 eV below the conduction-band bottom. (−1/−2) lies 3.16 eV above the valence-band top and 1.82 eV below the conduction-band bottom.", "Counting from the valence-band top, the study from r²SCAN's energies, in the same gap, has (+4/+2) at 1.89 eV; (+2/−1) at 2.81 eV; (−1/−2) at 3.21 eV.", "At a charge of −2, it has 5 Hf at 2.14 to 2.38 Å and 5 O at 2.58 to 2.74 Å, where O had 5 Hf at 2.15 to 2.56 Å and 5 O at 2.55 to 2.61 Å. At a charge of −1, with one unpaired electron and 69% of the atoms' spin on one C and one Hf, it has 5 Hf at 2.28 to 2.37 Å and 8 O at 2.50 to 2.77 Å, where O had 5 Hf at 2.15 to 2.56 Å and 8 O at 2.55 to 2.77 Å. At a charge of 0, it has 4 O at 1.55 to 2.71 Å and 5 Hf at 2.32 to 2.43 Å, where O had 5 Hf at 2.15 to 2.56 Å and 5 O at 2.55 to 2.61 Å (of which 1 O is now 2.84 Å away), and lies 0.3 Å off the site, and one O atom has moved 0.8 Å towards the defect's site. At a charge of +2, it has 4 O at 1.46 to 2.73 Å and 4 Hf at 2.44 to 2.47 Å, where O had 5 Hf at 2.15 to 2.56 Å and 5 O at 2.55 to 2.61 Å (of which 1 Hf is now 2.70 Å away and 1 O is now 3.03 Å away), and lies 0.5 Å off the site, and 2 O atoms have moved 0.7 Å towards the defect's site. At a charge of +4, it has 4 O at 1.41 to 2.71 Å and 2 Hf at 2.26 Å, where O had 5 Hf at 2.15 to 2.56 Å and 5 O at 2.55 to 2.61 Å (of which 3 Hf are now 3.36 to 4.03 Å away and 2 O are now 3.74 Å away), and lies 1.6 Å off the site.", "No charge more positive than +4 was calculated, though it may reach one, so a level may be missing. Only the nearest neighbours are listed, so longer bonds may be left out.", "The charge −1 is stable by only 0.07 eV, which is within this method's error, so it may not be stable at all. HSE06 often makes so wide a gap too narrow, by a few tenths of an eV or, in the widest, by over 2 eV, so levels may lie further from one edge or both than is given, and one just inside the true gap may be missed.", "The remaining notes are on the crystal's structure and ground state.", "The crystal lies 116 meV per atom above another structure of this formula, a measured one (COD 1528988) in space group P2_1/c."], "on_the_method": {"known_error": "Only two deep acceptors' levels were checked, which were 0.06 and 0.13 eV deeper than measured."}}, "run_times": {"this_property": ["Our DFT code, r²SCAN single point (12 atoms, 72 k-points): 4 s on 4 vCPUs (Intel Xeon 6975P-C).", "Our DFT code, HSE06 single point (12 atoms, 54 k-points): 21 s on 16 vCPUs (AMD EPYC).", "Our DFT code, r²SCAN single point with band energies (12 atoms, 250 k-points, bands at 4 k-points): 8 s on 4 vCPUs (AMD EPYC 9R45).", "Our DFT code, r²SCAN DFPT Γ-point phonons, permittivity and Born charges with their ground state (12 atoms, 72 k-points, further k-points of its own for the field's response): 21 s on 16 vCPUs (AMD EPYC).", "pydefect, finite-size charge corrections, 32 runs: 2 to 3 s each on 4 vCPUs, summing to 67 s.", "Its runs, timed or not, include those on the perfect crystal, and the semilocal search for the defect's structures."]}}